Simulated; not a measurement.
{"formula": "Na6NiCl8", "space_group": "Fm-3m", "property": "Bader charges", "method": {"name": "r²SCAN+U (U = 2.4 eV on Ni), with Bader's analysis of the density", "program": "our DFT code", "known_error": "In our tests on over 100 crystals, our DFT code's and VASP's mean charges of an element differed by 0.01 e in the median, and by about 0.3 e at most, in perchlorates, where our DFT code's match a calculation with all the electrons."}, "notes": ["Sites are numbered by element in the order of the structure's list, and are given only where an element's atoms differ by 0.05 e or more.", "A Bader charge is not an oxidation state: in a salt it's usually smaller, and in an alloy it also counts how the atoms share the space.", "Our own script averages the atoms' charges, and gives any maximum of the density on a bond between two like atoms of a non-metal or metalloid to those atoms.", "The remaining notes are on the crystal's structure and ground state.", "In our tests on five chlorides and bromides, the gap in r²SCAN with a U was up to 1.5 eV too narrow.", "r²SCAN+U can choose the wrong magnetic order, or give one to a crystal that really has none."], "values": {"mean_charges_e": {"Na": 0.88, "Ni": 1.19, "Cl": -0.81}, "charges_of_unlike_sites_e": {"Cl1": -0.88, "Cl2": -0.79}, "mean_basin_volumes_Å3": {"Na": 9.2, "Ni": 10.6, "Cl": 33.4}}, "structure": {"cell": {"a": 11.102}, "sites": [["Na", "24d", 0, 0.25, 0.25], ["Ni", "4a", 0, 0, 0], ["Cl", "8c", 0.25, 0.25, 0.25], ["Cl", "24e", 0.2215, 0, 0]], "relaxed_in": "r²SCAN+U (U = 2.4 eV on Ni)", "starting_structure": "a calculated one, made by putting other elements into a structure from the Materials Project or the Crystallography Open Database and relaxing it with the learned potential PET-OMat"}, "ground_state": {"method": "r²SCAN+U", "program": "our DFT code", "energy_above_hull_meV_per_atom": 6, "magnetic_order": "antiferromagnetic"}, "notes_on_the_results": {"notes": ["The basins leave out 3% of the cell, where the density is under 0.001 electrons per bohr³.", "The remaining notes are on the crystal's structure and ground state.", "The spins lie 7.9 Å or more apart and hardly couple, so they would be paramagnetic at all but the lowest temperatures."]}, "run_times": {"this_property": ["Our DFT code, r²SCAN+U single point with Bader charges (30 atoms, 64 k-points, spin-polarised): 79 s on 16 vCPUs (Intel Xeon)."]}}